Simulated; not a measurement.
{"series": "Single impacts of Kr at 25 eV on bare faces of the class: oxide, along the normal, aimed at a point 0.1 Å from the highest atom of the first element in the host's formula", "what_changes": "the material or face, and with it the cell", "about": "These values are gathered from the members' own records, and the series may have further members that aren't given here. A pair of members is compared in the methods that have both. The methods disagree on it if two put it in opposite orders, each by more than any stated margin, and it's otherwise too close to tell if one is within that margin. Signs are counted likewise. A percentage is null where the mean size is within the margin. Agreement between methods doesn't show that they're right.", "quantities": [{"quantity": "the share of its energy that the projectile takes away, in %", "methods_and_checks": ["Each value is from one trajectory of a neutral atom into a slab at rest, by Born–Oppenheimer dynamics in VASP in the functional that is named. It hasn't been checked against measurements. The periodic cells are small, which can change what leaves and the damage. Such cells were tested against much larger ones with Ar, on a learned potential. Where either cell lost an atom off its top, both lost as many in about 70%. The counts of broken bonds differed by 28% of their mean. Bonds are judged by distance."], "members": [{"member": "bare amorphous InGaZnO₄", "note": "In r²SCAN: The Kr is reflected, and keeps 2.87 eV (11.5% of its energy). Nothing else leaves within 552 fs. The computing time ran out before the slab could be relaxed. Its own record lists a doubt.", "r²SCAN": 11.5}, {"member": "bare monoclinic HfO₂(-111)", "note": "In r²SCAN: The Kr is reflected, and keeps 5.41 eV (21.6% of its energy). Nothing else leaves within 625 fs. No bond is left broken or new. Its own record lists a doubt.", "r²SCAN": 21.6}]}, {"quantity": "the projectile's greatest depth beneath the host's highest atom, in Å", "methods_and_checks": ["Each value is from one trajectory of a neutral atom into a slab at rest, by Born–Oppenheimer dynamics in VASP in the functional that is named. It hasn't been checked against measurements."], "members": [{"member": "bare amorphous InGaZnO₄", "note": "Its own record lists a doubt.", "r²SCAN": -0.34}, {"member": "bare monoclinic HfO₂(-111)", "note": "Its own record lists a doubt.", "r²SCAN": -0.68}]}, {"quantity": "the greatest kinetic energy of any of the slab's atoms, in eV", "methods_and_checks": ["Each value is from one trajectory of a neutral atom into a slab at rest, by Born–Oppenheimer dynamics in VASP in the functional that is named. It hasn't been checked against measurements."], "members": [{"member": "bare amorphous InGaZnO₄", "note": "Its own record lists a doubt.", "r²SCAN": 14.28}, {"member": "bare monoclinic HfO₂(-111)", "note": "Its own record lists a doubt.", "r²SCAN": 14.47}]}, {"quantity": "the potential energy at the step with the greatest force on the projectile, in eV", "methods_and_checks": ["Single points in VASP on structures from one r²SCAN trajectory for each member, counted from the slab at rest and the projectile far away. All the methods share those structures, and what an impact leaves is partly chance, so their agreement doesn't make a jump between members a trend. No such energy has been checked against a measurement."], "members": [{"member": "bare amorphous InGaZnO₄", "note": "Its own record lists a doubt.", "r²SCAN": 14.98, "r²SCAN+rVV10": 14.82, "PBEsol": 14.28, "RPBE": 15.79}, {"member": "bare monoclinic HfO₂(-111)", "note": "Its own record lists a doubt.", "r²SCAN": 18.14, "r²SCAN+rVV10": 17.93, "PBEsol": 17.37, "RPBE": 19.02}], "agreement": {"margin": 0.2, "all methods": {"on_each_member's_sign": {"agree": 2, "disagree": 0}, "on_each_pair's_order": {"agree": 1, "disagree": 0}}, "r²SCAN+rVV10 against r²SCAN": {"on_each_member's_sign": {"agree": 2, "disagree": 0}, "on_each_pair's_order": {"agree": 1, "disagree": 0}, "mean_difference": -0.185, "mean_absolute_difference_as_percent_of_the_mean_size": 1.1, "mean_absolute_difference_in_changes_between_members_as_percent_of_their_mean_size": 1.6}, "PBEsol against r²SCAN": {"on_each_member's_sign": {"agree": 2, "disagree": 0}, "on_each_pair's_order": {"agree": 1, "disagree": 0}, "mean_difference": -0.735, "mean_absolute_difference_as_percent_of_the_mean_size": 4.4, "mean_absolute_difference_in_changes_between_members_as_percent_of_their_mean_size": 2.2}, "RPBE against r²SCAN": {"on_each_member's_sign": {"agree": 2, "disagree": 0}, "on_each_pair's_order": {"agree": 1, "disagree": 0}, "mean_difference": 0.845, "mean_absolute_difference_as_percent_of_the_mean_size": 5.1, "mean_absolute_difference_in_changes_between_members_as_percent_of_their_mean_size": 2.2}}}]}